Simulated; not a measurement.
{"formula": "Ti6Pb2O", "space_group": "P-3m1", "property": "electric field gradients and quadrupole couplings", "method": {"name": "r²SCAN", "program": "dft", "known_error": "In our tests on 74 crystals, none a known magnet or with a U, 83 quadrupole couplings lay typically 10% from the measured ones, but small ones can be far off, and in four salts with nearly degenerate d orbitals Fe's Mössbauer splittings were mostly 1.6 to 3 times too large."}, "notes": ["The gradients are for atoms at rest. Vzz is the tensor's principal value of largest size. A coupling is the size of eQVzz/h, for the isotope's tabulated quadrupole moment Q (Stone, IAEA, INDC(NDS)-0833, 2021).", "Spin–orbit coupling is left out, which can move the gradients at and beside Pb. In our tests it moved some heavy elements' by next to nothing, and Bi's in Bi₂Se₃ by over half.", "We haven't compared a gradient at Pb with measurement, so the known error doesn't cover it."], "caution": "Some of these results are doubtful; see the notes after them.", "values": {"sites": {"Ti": {"Vzz_1e21_V_per_m2": -3.6, "asymmetry": 0.71, "isotope": "49Ti", "quadrupole_coupling_size_MHz": 21.5, "highest_NQR_line_MHz": 4.36}, "Pb": {"Vzz_1e21_V_per_m2": -2.24, "asymmetry": 0.1}, "O": {"Vzz_1e21_V_per_m2": -0.51, "asymmetry": 0.26, "isotope": "17O", "quadrupole_coupling_size_MHz": 0.317, "highest_NQR_line_MHz": 0.094}}}, "structure": {"cell": {"a": 5.992, "c": 4.808}, "sites": [["Ti", "6i", 0.1612, 0.8388, 0.2655], ["Pb", "2d", "1/3", "2/3", 0.7626], ["O", "1a", 0, 0, 0]], "relaxed_in": "r²SCAN", "starting_structure": "a calculated one from the Open Quantum Materials Database"}, "ground_state": {"method": "r²SCAN", "program": "dft", "energy_above_hull_meV_per_atom": 0, "magnetic_order": "antiferromagnetic", "kind_of_order_is_decided_in_this_method": false}, "notes_on_the_results": {"notes": ["At Pb and O, a coarser mesh of k-points may change the gradient by up to a quarter, or by 0.04 × 10²¹ V/m² where it is small.", "The gradients are those of the magnetic state, whose order, uneven filling of the orbitals or slight distortion can give a site a gradient or an asymmetry that the structure's symmetry forbids. Where it makes a site's atoms differ, the largest is given. Vzz runs from −3.60 to −3.28 at Ti. An NQR line leaves out the hyperfine field of that order, which would split it.", "The remaining notes are on the crystal's structure and ground state.", "The magnetic order is undecided, since the lowest states are too close to rank with confidence. DFT often gives a metal weak moments that the real one lacks, so this one's may not be real.", "In its magnetic order, a distortion strains the crystal by up to 0.4% and shifts atoms by up to 0.03 Å, which is averaged out in the structure that is given."]}, "run_times": {"this_property": ["r²SCAN single point with electric field gradients, 2 runs (9 atoms, spin-polarised): 3.6 min (1,176 k-points) and 5.1 min (2,640 k-points) on 16 vCPUs (AMD EPYC)."]}}